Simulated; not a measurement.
{"formula": "CaPd12", "space_group": "P6/mmm", "property": "Bader charges", "method": {"name": "r²SCAN, with Bader's analysis of the density", "program": "our DFT code", "known_error": "In our tests on over 100 crystals, our DFT code's and VASP's mean charges of an element differed by 0.01 e in the median, and by about 0.3 e at most, in perchlorates, where our DFT code's match a calculation with all the electrons."}, "notes": ["Sites are numbered by element in the order of the structure's list, and are given only where an element's atoms differ by 0.05 e or more.", "A Bader charge is not an oxidation state: in a salt it's usually smaller, and in an alloy it also counts how the atoms share the space.", "Our own script averages the atoms' charges, and gives any maximum of the density on a bond between two like atoms of a non-metal or metalloid to those atoms.", "Electrons between the atoms, as in an electride, count as an atom's unless the density has a maximum there."], "structure": {"cell": {"a": 5.242, "c": 8.987}, "sites": [["Ca", "1a", 0, 0, 0], ["Pd", "2c", "1/3", "2/3", 0], ["Pd", "2d", "1/3", "2/3", 0.5], ["Pd", "2e", 0, 0, 0.3556], ["Pd", "6i", 0.5, 0, 0.2486]], "relaxed_in": "r²SCAN", "starting_structure": "a calculated one from the Open Quantum Materials Database"}, "values": {"mean_charges_e": {"Ca": 1.45, "Pd": -0.12}, "charges_of_unlike_sites_e": {"Pd1": -0.3, "Pd2": 0.0, "Pd3": -0.07, "Pd4": -0.12}, "mean_basin_volumes_Å3": {"Ca": 12.9, "Pd": 16.7}}, "ground_state": {"method": "r²SCAN", "program": "our DFT code", "energy_above_hull_meV_per_atom": 95, "magnetic_order": "none"}, "run_times": {"this_property": ["Our DFT code, r²SCAN single point with Bader charges (13 atoms, 600 k-points): 53 s on 4 vCPUs (Intel Xeon)."]}}